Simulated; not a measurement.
{"material": "amorphous Si₅₈B₂₁Ca₂₁ oxynitride with 29% N", "nominal_atomic_percent": {"B": 8.5, "Ca": 8.5, "N": 17.27, "O": 42.27, "Si": 23.47}, "how_its_cells_were_made": "The learned potential PET-MAD-S 1.6 cooled 6 melts of about 100 atoms (starting temperature 3900 to 4300 K) at 110 to 120 K/ps, with its pressure corrected to DFT's, to 45% of their starting temperature, and then to 300 K in a few ps. VASP, in r²SCAN+rVV10 without spin, then relaxed each glass's atoms and volume at 0 K. Springs kept the hot anions from pairing. So fast a quench leaves more disorder than a real glass has, and the composition may really crystallise or unmix.", "cell": "Number 5 of 6. One cell's values scatter about the glass's.", "atoms_in_the_cell": {"B": 9, "Ca": 9, "N": 17, "O": 43, "Si": 23}, "structure": {"method": "A learned potential's quench, last relaxed in r²SCAN+rVV10 by our DFT code.", "cubic_cell_side_angstrom": 10.932, "positions_angstrom": {"B": [[3.35, 9.03, 0.25], [1.95, 9.28, 2.45], [10.62, 5.6, 0.4], [7.69, 8.66, 3.43], [3.21, 10.9, 0.75], [3.76, 10.37, 3.7], [10.11, 1.18, 1.19], [4.95, 1.43, 4.78], [7.63, 4.58, 6.12]], "Ca": [[0.95, 7.77, 9.95], [9.25, 2.95, 4.51], [10.62, 9.25, 6.96], [4.54, 4.94, 5.02], [5.82, 2.83, 7.49], [2.16, 1.87, 5.52], [4.86, 8.85, 8.97], [6.76, 0.99, 10.31], [4.48, 2.94, 2.29]], "N": [[6.38, 5.05, 6.53], [10.02, 9.42, 4.57], [4.03, 0.2, 4.92], [8.35, 3.48, 6.68], [3.78, 4.86, 10.85], [8.31, 8.6, 2.12], [5.81, 1.52, 3.66], [10.27, 2.56, 8.75], [3.55, 7.78, 10.62], [7.36, 10.0, 3.91], [1.78, 5.66, 8.97], [1.13, 8.1, 2.8], [7.97, 5.89, 2.15], [2.41, 9.67, 1.15], [7.09, 9.69, 8.98], [3.19, 1.32, 1.05], [1.57, 3.16, 10.29]], "O": [[8.91, 1.01, 5.1], [8.19, 5.02, 4.82], [7.85, 7.62, 10.63], [9.74, 8.52, 8.96], [9.94, 6.77, 3.9], [9.85, 4.57, 10.85], [8.39, 9.86, 6.51], [4.78, 10.08, 2.85], [0.5, 1.17, 0.99], [4.68, 2.36, 5.73], [9.53, 0.3, 2.06], [3.49, 8.72, 6.2], [1.67, 3.38, 1.88], [0.52, 2.99, 4.27], [5.22, 2.58, 9.74], [5.04, 7.12, 7.78], [10.05, 6.81, 0.72], [5.62, 6.52, 1.04], [3.59, 10.81, 7.7], [0.97, 7.87, 5.5], [4.11, 4.58, 7.64], [1.17, 0.13, 6.58], [8.8, 10.09, 10.87], [6.02, 5.06, 9.27], [6.21, 4.02, 0.77], [1.55, 9.3, 8.51], [2.5, 6.01, 6.41], [9.29, 2.08, 0.53], [5.63, 4.78, 3.14], [3.18, 7.04, 4.28], [6.92, 0.05, 1.53], [1.79, 3.4, 7.49], [3.21, 6.38, 1.93], [7.45, 7.55, 4.21], [1.25, 5.44, 3.42], [4.09, 10.21, 10.77], [1.64, 1.05, 8.94], [3.04, 3.55, 4.03], [2.46, 10.0, 3.53], [8.02, 3.0, 9.46], [5.8, 10.28, 6.75], [7.65, 1.13, 7.86], [1.05, 5.61, 0.47]], "Si": [[6.21, 0.02, 3.07], [5.49, 5.63, 7.81], [2.5, 4.97, 7.68], [6.37, 5.3, 1.84], [8.41, 10.2, 1.5], [2.09, 4.79, 10.36], [2.14, 6.72, 3.02], [9.49, 3.13, 10.22], [10.89, 8.13, 4.12], [1.07, 2.55, 8.78], [4.22, 10.2, 6.32], [2.54, 7.49, 5.7], [1.57, 3.84, 3.43], [8.49, 7.2, 1.12], [4.06, 6.46, 0.57], [1.94, 10.73, 7.95], [1.78, 2.17, 0.78], [8.74, 10.39, 4.93], [7.26, 10.43, 7.51], [8.68, 2.52, 7.95], [8.4, 6.27, 3.82], [8.4, 8.91, 9.73], [5.26, 4.07, 10.32]]}}, "density": {"method": "The volume that VASP's r²SCAN+rVV10 gave after the learned potential's quench.", "known_error": "It was 4% from the measured density (root mean square) in 45 oxide glasses and dense films.", "g_per_cm3": 2.58}, "thermal_conductivity": {"method": "Calculated by the harmonic theory of Allen and Feldman, in r²SCAN+rVV10 without spin, by our plane-wave PAW DFT code. That relaxed the cell's atoms again at its volume, to 0.003 eV/Å, and found its force constants by perturbation theory, at 500 eV and Γ. They were interpolated to 4×4×4 wavevectors, with the long-ranged forces of the Born charges. A mode's diffusivity sums its couplings to the others by the heat flux, and we gave that sum's delta function a Gaussian's standard deviation of 1.5 meV, which is four spacings of the lower half of the modes. The modes have Bose–Einstein statistics, and the structure is frozen at every temperature. Anharmonicity, the long free paths of sound waves, any electrons' heat and a film's interfaces are left out.", "known_error": "It usually reads low, and it failed its check on films. For about 55 bulk oxide glasses at room temperature, it gave a median 0.8 of the measured value, and 0.65 to 1.1 for eight in ten. About a quarter of those were measured as diffusivities, which we multiplied by our own heat capacities. For 19 oxide and nitride films the median was 0.8 too, but that range was 0.5 to 1.6, and it predicted the changes between one laboratory's films no better than assuming none. In–Zn and In–Ga–Zn oxides read 0.45 to 0.75, and no oxide of Hf or Zr could be checked. Other temperatures are nearly unchecked, and the cold values can be much lower still, as Si₃N₄'s was at 100 K.", "at_300_k_w_per_m_k": 0.867, "along_x_y_and_z_at_300_k_w_per_m_k": [0.823, 0.884, 0.895], "by_temperature_w_per_m_k": {"100 K": 0.416, "150 K": 0.589, "200 K": 0.712, "250 K": 0.8, "300 K": 0.867, "400 K": 0.959, "500 K": 1.02, "600 K": 1.05}}, "dielectric_response": {"method": "Perturbation theory in r²SCAN+rVV10 by our DFT code, on a shifted 2×2×2 mesh, with the ions' part from the harmonic modes at Γ. One soft mode can dominate that part in a cell.", "known_error": "These weren't themselves checked against measurements. In 356 oxide cells both constants were a median 2% above those of a method in VASP, whose static constant erred by about 25% against measured oxides. That one was 1.6 to 1.8 times too high for five of nine films with much La or Zr, and only 0.4 to 0.6 of the four highest measured constants, those of Nb₂O₅, SrTa₂O₆, LaLuO₃ and a bismuth borate.", "electronic_dielectric_constant": 2.81, "static_dielectric_constant": 7.45, "mean_born_charges_e": {"B": 2.11, "Ca": 2.36, "N": -2.12, "O": -1.81, "Si": 3.19}}, "run_times": ["r²SCAN+rVV10 relaxation, perturbation theory with a field and Allen–Feldman sums in our DFT code (101 atoms): 407 s on 16 vCPUs (AMD EPYC)."]}